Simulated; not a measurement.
{"property": "core-level binding energies and their shifts (XPS)", "surface": "amorphous SiO₂ with 4.1 OH per nm²", "species": "What this step leaves on the surface.", "step": "Later ligand exchange, on amorphous SiO₂ with 4.1 OH per nm²: first GeI₄ binds at O–H and loses I as HI; and in this step the grafted group loses I as HI to another O–H", "equation": "O–H* + O–GeI₃* → (O)₂GeI₂* + HI", "notation": "A star marks what is bound to the surface. The atoms before a grafted atom count the surface's hydrogens that its ligands have taken, and it may be bonded to more.", "molecules": ["GeI₄, germanium tetraiodide", "HI, hydrogen iodide"], "structure_from": "r²SCAN+rVV10 in our DFT code relaxed it, after a search with a learned potential. In that functional the step's energy is +1.08 eV, where a negative one is downhill. That doesn't show that the step occurs, and the product may have lower forms.", "series": ["Core levels after a step on amorphous SiO₂ with 4.1 OH per nm²: first MI₄ binds at O–H and loses I as HI; and in this step the grafted group loses I as HI to another O–H, changing the central atom M", "Core levels after a step on amorphous SiO₂ with 4.1 OH per nm²: first GeL₄ binds at O–H and loses L as HL; and in this step the grafted group loses L as HL to another O–H, changing the ligand L"], "slab": "The slab was cut from a glass that the learned potential PET-MAD-S 1.6 quenched from the melt, and that r²SCAN+rVV10 relaxed to zero stress. Its lower part is held, and the cut bonds there are capped with H or OH. That potential chose which silanols to condense, and annealed the top, and r²SCAN+rVV10 then chose among several forms. Here its cell has 60 O, 29 Si, 10 H, Ge and 2 I in all, on 1.45 nm², which makes 0.69 of the added species per nm². This is one patch of 1.5 nm² of one glass, whose sites differ from each other and from other patches'. It has strained small rings, and hollows about 5 Å deep. The clean face is metastable, as a rearranged form of a slab of 101 atoms lies about 1.6 eV lower in r²SCAN+rVV10.", "definition": "A binding energy is the energy that takes one electron out of that atom's core shell, with the other electrons relaxed and the nuclei held, as in the main line of an X-ray photoelectron spectrum (XPS). It counts from the clean face's vacuum level, with the substrate's own lines held where they are on the clean face, as spectra are aligned in practice. A measured spectrum counts from the sample's Fermi level, and so lies several eV lower, so it's the distances between the lines here, the substrate's included, that compare with one. A shift is this line less the other, so that a positive one is a higher binding energy. Its initial-state part is the change in the depth of the shell's Kohn–Sham level without a hole, and its final-state part is the rest, which is negative where the hole is better screened. Satellites, multiplets and vibrations are left out.", "method": "Plane-wave PAW DFT in VASP 6.6.1, in r²SCAN, HSE06 and PBEsol, all on that one structure, with a cutoff of 450 eV, real-space projectors, Gaussian smearing of 0.05 eV, the Γ point, and the Coulomb kernel cut off across the vacuum. The PAW files are O, Si_GW, H, Ge_d and I. Each energy is the difference of two self-consistent total energies, with and without the hole (ΔSCF). The hole is spherical and has no spin, and the rest of the core is frozen. The runs have no spin. The electron leaves the slab. Our own classical correction turns the thin slab, with a hole in every cell, into a thick solid with one hole. It treats the hole as a charge in a layered dielectric (after Komsa and Pasquarello, Phys. Rev. Lett. 110, 095505, 2013), whose permittivity is the slab's own answer to a field in r²SCAN. With a hole the bands' fillings are held, with few or no empty bands, so VASP's warnings of too few bands and of their order are expected. The energy is minimised until a step gains under 3 meV, or for at most 16 steps (twice, if those still gain over 30), in PBEsol from the ground state's orbitals, and then in each other functional from the last one's. That aims at the state which grows out of the ground state, though where the hole pulls an empty level down, electrons can drift into it. Ge's 3d shell is in the valence, so a hole in its 3p shell stands in for one in 3d. Charges are Bader's, from critic2, and count the hole's own. They're only a rough guide to a shift, since a hole makes its atom's basin swell, and the border between two atoms of one element moves easily. So a species' gain of Bader electrons overstates what the hole draws from the slab, most of all where its atom is bonded to the surface. A bond here is a distance within about 0.4 Å of the sum of two covalent radii.", "scale": "The calculation gives only differences, so each functional is made to match one measured line of each element, which no shift depends on: Ge 3d5/2 at 36.85 eV in GeH4 gas (our estimate from the unresolved doublet's 36.9 eV in Perry and Jolly, 1973, on a later calibration); I 3d5/2 at 627.56 eV in HI gas (as given by Beach, 1985); O 1s at 539.9 eV in H2O gas (as given by Ozaki et al., 2016); Si 2p3/2 at 107.1 eV in SiH4 gas (our estimate from the 107.3 eV that Ozaki et al., 2016 give for Si 2p, which we take for the doublet's centre).", "known_errors": "Our lab check was on OH, water and small molecules on oxides, half of them on TiO₂. r²SCAN missed 14 measured shifts between two lines of one element in one sample by 0.30 eV on average, or 11% of their mean size (HSE06 by 0.31 eV and PBEsol by 0.29 eV), and by 1.1 at most, and had the right sign in 14 of the 14 of 0.2 eV or more. It missed 4 distances between lines of unlike elements by 0.34 eV on average, or 0.16% (HSE06 by 0.26 eV and PBEsol by 0.53 eV), and by 0.5 at most. That met our own marks. It had no case like this one, with such a species on this sort of substrate, so these values' errors may be larger. On the molecules by which we chose the PAW files, r²SCAN's shifts differed on average from those of all-electron PySCF, whose whole core relaxes, by 0.04 eV for Ge (1%; 5 molecules; 0.10 eV in the final-state part alone), 0.05 eV for I (1%; 3 molecules; 0.32 eV in the final-state part alone), 0.03 eV for O (2%; 8 molecules; 0.05 eV in the final-state part alone) and 0.18 eV for Si (7%; 6 molecules; 0.11 eV in the final-state part alone). In tests on a few insulators and semiconductors, a line moved by 0.03 eV on average and 0.16 at most with the holes twice as far apart, at the same coverage (21 holes, in PBEsol); by 0.03 eV on average and 0.10 at most with a thicker slab (9 holes, in PBEsol); by 0.01 eV on average and 0.08 at most with a finer k-mesh (15 holes, in PBEsol); by 0.03 eV on average and 0.13 at most with a cutoff of 600 eV and exact projectors (9 holes, in r²SCAN). Between our thin slabs of one compound, the distance of the substrate's own lines from each other varies by up to about 0.4 eV (0.7 in SrTiO₃). No shift of a surface species from a free molecule was checked against measurements, and such a one also has the error of the face's vacuum level. The lines are for this coverage, and include the field of the species in the other cells. In three PBEsol tests outside metals, a quarter of the coverage moved a line by 0.14 to 0.37 eV, or 14 to 27% of the species' change to the vacuum level. A line also depends on its structure: bonds 0.02 Å shorter moved one molecule's Hf 4f by 0.22 eV.", "substrate": {"about": "Its own lines are of a hole on one atom near the clean slab's middle, which is only 5 Å under its outermost atoms, moved by their initial-state shifts to the mean of that element's atoms there.", "binding_energy_eV": {"Si 2p3/2": {"r²SCAN": 108.86, "HSE06": 108.91, "PBEsol": 108.59}, "O 1s": {"r²SCAN": 538.2, "HSE06": 538.17, "PBEsol": 538.16}}, "standard_deviation_of_those_atoms'_levels_in_r²SCAN_eV": {"Si": 0.18, "O": 0.16}, "electronic_permittivity_in_the_slab's_middle_in_r²SCAN": 2.3, "change_of_the_vacuum_level_from_the_clean_face's_in_r²SCAN_eV": -0.2}, "lines": [{"line": "Ge 3d5/2", "atom": "Ge1", "which_is": "Ge in GeI2, bonded to 2 I, and to 2 O of the surface", "atoms_like_it_with_itself": 1, "bond_lengths_ang": {"I": [2.48, 2.49], "surface O": [1.76, 1.79]}, "height_over_the_clean_face's_outermost_heavy_atom_ang": 0.7, "binding_energy_eV": {"r²SCAN": 38.27, "HSE06": 38.4, "PBEsol": 38.12}, "shifts": [{"from": "free GeI4's Ge bonded to 4 I", "eV": {"r²SCAN": 0.24, "HSE06": 0.26, "PBEsol": 0.18}, "initial-state_part_in_r²SCAN_eV": 0.37, "final-state_part_in_r²SCAN_eV": -0.13}], "in_r²SCAN": {"bader_charge_without_and_with_the_hole_e": [1.7, 1.63], "species'_gain_of_bader_electrons_with_the_hole": 0.31, "correction_for_the_hole's_images_already_included_eV": 2.49}}, {"line": "I 3d5/2", "atom": "I2", "which_is": "I in GeI2, bonded to Ge", "atoms_like_it_with_itself": 2, "bond_lengths_ang": {"Ge": [2.49]}, "height_over_the_clean_face's_outermost_heavy_atom_ang": 2.3, "binding_energy_eV": {"r²SCAN": 626.52, "HSE06": 626.57, "PBEsol": 626.48}, "shifts": [{"from": "free GeI4's I bonded to Ge", "eV": {"r²SCAN": 0.1, "HSE06": 0.12, "PBEsol": 0.06}, "initial-state_part_in_r²SCAN_eV": 0.38, "final-state_part_in_r²SCAN_eV": -0.28}], "in_r²SCAN": {"bader_charge_without_and_with_the_hole_e": [-0.21, 0.32], "species'_gain_of_bader_electrons_with_the_hole": 0.21, "range_of_the_like_atoms'_initial-state_shifts_from_this_one_eV": [0.0, 0.29], "correction_for_the_hole's_images_already_included_eV": 2.53}}, {"line": "O 1s", "atom": "O3", "which_is": "surface O bonded to Si, and to Ge of the species", "atoms_like_it_with_itself": 2, "bond_lengths_ang": {"Si": [1.63], "species Ge": [1.76]}, "height_over_the_clean_face's_outermost_heavy_atom_ang": -0.3, "binding_energy_eV": {"r²SCAN": 537.85, "HSE06": 537.86, "PBEsol": 537.86}, "shifts": [{"from": "the substrate's own line", "eV": {"r²SCAN": -0.35, "HSE06": -0.31, "PBEsol": -0.3}, "initial-state_part_in_r²SCAN_eV": 0.21, "final-state_part_in_r²SCAN_eV": -0.56}], "in_r²SCAN": {"bader_charge_without_and_with_the_hole_e": [-1.42, -0.82], "range_of_the_like_atoms'_initial-state_shifts_from_this_one_eV": [0.0, 0.2], "correction_for_the_hole's_images_already_included_eV": 2.4}}], "agreement_of_the_functionals": {"shifts_whose_sign_they_agree_on": 2, "shifts_whose_sign_they_disagree_on": 0, "other_shifts_within_0.1_eV_of_zero_in_one_or_more": 1, "their_mean_span": "0.06 eV, or 27% of the shifts' mean size"}, "clean_face's_top_atoms'_binding_energies_in_r²SCAN_eV": ["O bonded to H and Si, 0.0 Å deep: 537.80", "O bonded to H and Si, 0.4 Å deep: 538.92", "O bonded to 2 Si, 2.8 Å deep: 538.15"], "structure": {"about": "In Å, with z along the outward normal. The atoms with lines are numbered, and the rest of the species and the slab's nearest atoms follow.", "cell_ang": [[12.048, 0.0, 0.0], [-0.184, 12.041, 0.0], [0.0, 0.0, 23.0]], "atoms": ["Ge1 0.00 0.00 0.00", "I2 -0.29 1.91 1.56", "O3 1.42 0.20 -1.02", "I 0.22 -2.14 1.22", "Si 1.47 1.43 -2.08", "O -1.32 0.00 -1.20", "O -0.02 2.04 -2.23", "O 2.47 2.59 -1.51", "O 1.99 0.90 -3.54", "H 1.53 -3.74 -0.60", "H -2.31 -1.45 -0.95", "Si -1.48 1.30 -2.20", "O -2.53 -2.39 -0.81"]}, "run_times": ["the ground state of a slab in VASP, in PBEsol and then r²SCAN and then HSE06, with its answer to a field (102 atoms): 823 s on 16 vCPUs (Intel Xeon).", "a core hole of a slab in VASP, in PBEsol and then r²SCAN and then HSE06, 3 runs (102 atoms): 463 to 591 s each on 16 vCPUs (Intel Xeon)."]}